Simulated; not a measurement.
{"formula": "ZrPt5Au2", "space_group": "Fmmm", "property": "Bader charges", "method": {"name": "r²SCAN, with Bader's analysis of the density", "program": "our DFT code", "known_error": "In our tests on over 100 crystals, our DFT code's and VASP's mean charges of an element differed by 0.01 e in the median, and by about 0.3 e at most, in perchlorates, where our DFT code's match a calculation with all the electrons."}, "notes": ["Sites are numbered by element in the order of the structure's list, and are given only where an element's atoms differ by 0.05 e or more.", "A Bader charge is not an oxidation state: in a salt it's usually smaller, and in an alloy it also counts how the atoms share the space.", "Our own script averages the atoms' charges, and gives any maximum of the density on a bond between two like atoms of a non-metal or metalloid to those atoms.", "Electrons between the atoms, as in an electride, count as an atom's unless the density has a maximum there.", "The values leave out spin–orbit coupling."], "structure": {"cell": {"a": 5.757, "b": 7.84, "c": 11.601}, "sites": [["Zr", "4a", 0, 0, 0], ["Pt", "4b", 0, 0, 0.5], ["Pt", "16j", 0.25, 0.25, 0.1228], ["Au", "8i", 0, 0, 0.254]], "relaxed_in": "r²SCAN", "starting_structure": "a calculated one from the Alexandria database"}, "values": {"mean_charges_e": {"Zr": 1.96, "Pt": -0.35, "Au": -0.1}, "charges_of_unlike_sites_e": {"Pt1": -0.27, "Pt2": -0.37}, "mean_basin_volumes_Å3": {"Zr": 11.6, "Pt": 17.2, "Au": 16.6}}, "ground_state": {"method": "r²SCAN", "program": "our DFT code", "energy_above_hull_meV_per_atom": 85, "magnetic_order": "none"}, "run_times": {"this_property": ["Our DFT code, r²SCAN single point with Bader charges (8 atoms, 720 k-points): 50 s on 4 vCPUs (Intel Xeon)."]}}